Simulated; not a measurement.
{"formula": "HfTi5Pd6", "space_group": "Cmmm", "property": "magnetic ordering temperature, exchange couplings and magnons", "method": {"name": "r²SCAN linear response, with a classical Monte Carlo", "program": "The DFT code and UppASD 6.0.2"}, "notes": ["The spins are turned slightly, with all the electrons free to relax, and the energy is mapped on E = −Σ J e·e over pairs of unit vectors, so a positive J favours parallel spins.", "The model leaves out anisotropy, which can hold a collinear order against a small gain.", "The Curie–Weiss temperature is much rougher than an ordering temperature, and can have the wrong sign where couplings compete.", "A coupling's neighbours are the number of such pairs that an atom of its first site has, on average.", "An element's sites are numbered as they come in the structure.", "The values leave out spin–orbit coupling.", "The remaining notes are on the crystal's structure and ground state.", "r²SCAN can give a metal moments that are too large, or that the real one lacks, and can choose the wrong order."], "caution": "Some of these results are doubtful; see the notes after them.", "structure": {"cell": {"a": 4.055, "b": 12.133, "c": 7.734}, "sites": [["Hf", "2a", 0, 0, 0], ["Ti", "2d", 0, 0, 0.5], ["Ti", "4i", 0, 0.3239, 0], ["Ti", "4j", 0, 0.3344, 0.5], ["Pd", "4l", 0, 0.5, 0.2509], ["Pd", "8n", 0, 0.1671, 0.2554]], "relaxed_in": "r²SCAN", "starting_structure": "a calculated one from the Alexandria database"}, "values": {"curie_temperature_K": null, "mean_field_temperature_K": null, "curie_weiss_temperature_K": 203, "model_keeps_the_order": false, "magnon_bandwidth_meV": null, "mean_spins_with_what_they_induce_μB": {"Ti1": 0.81, "Ti2": 1.05, "Ti3": 0.8}, "chief_couplings": [{"pair": "Ti2–Ti2", "distance_Å": 2.71, "neighbours": 2, "spins": "parallel", "J_meV": 34.6}, {"pair": "Ti2–Ti2", "distance_Å": 4.05, "neighbours": 2, "spins": "parallel", "J_meV": -5.2}, {"pair": "Ti2–Ti2", "distance_Å": 4.27, "neighbours": 1, "spins": "parallel", "J_meV": 7.5}, {"pair": "Ti1–Ti3", "distance_Å": 2.85, "neighbours": 4, "spins": "parallel", "J_meV": 24.3}, {"pair": "Ti3–Ti3", "distance_Å": 2.88, "neighbours": 2, "spins": "parallel", "J_meV": 21.0}, {"pair": "Ti3–Ti3", "distance_Å": 4.02, "neighbours": 1, "spins": "parallel", "J_meV": -5.4}, {"pair": "Ti3–Ti3", "distance_Å": 4.05, "neighbours": 2, "spins": "parallel", "J_meV": -4.4}, {"pair": "Ti2–Ti3", "distance_Å": 3.87, "neighbours": 2, "spins": "opposed", "J_meV": -2.5}, {"pair": "Ti1–Ti1", "distance_Å": 4.05, "neighbours": 2, "spins": "parallel", "J_meV": -4.2}]}, "ground_state": {"method": "r²SCAN", "program": "dft", "energy_above_hull_meV_per_atom": 62, "magnetic_order": "ferrimagnetic", "kind_of_order_is_decided_in_this_method": false}, "notes_on_the_results": {"notes": ["In this calculation it is a metal. The moment on Hf (0.23 μB) counts as induced, and not as a spin. Induced moments are by Hirshfeld's partitioning.", "All of one atom's couplings add up to: Ti1 +67.2, Ti2 +63.5, Ti3 +66.8 meV. In such a sum each counts as positive where it favours this order. The model fades them out between 12 and 24 Å, and each sum is of the faded ones, though the chief couplings are given whole. Couplings that aren't listed change these sums markedly. In the model, parallel spins lie 6.2 meV per spin above this order, with the structure held.", "Cooled in UppASD, the model ends in a spiral or canted state, 0.47 meV per spin below this order. That gain is 1.4% of the cooled state's energy. In that state the Ti2–Ti2 pairs at 4.27 Å that are parallel in this order have a mean cosine of +0.06, and the Ti2–Ti2 pairs at 6.40 Å that are parallel in this order have a mean cosine of +0.06.", "In a classical Monte Carlo (UppASD) the cooled state orders at 83 K, against 259 K in mean field. Since that state isn't the collinear order that was calculated, neither of its temperatures is given as a value. Couplings from small turns may not hold so far from the calculated order, so they suggest only that turning some spins would lower it. Moments this small change their size as they turn, which the model leaves out, so the temperatures may be wrong by a factor of two or more. In a ferrimagnet the Curie–Weiss temperature describes only the susceptibility far above the transition, and says little about the transition itself.", "The response is on a k-mesh of 576 points, with a smearing of 0.1 eV.", "A metal's distant couplings converge slowly. In our test on 142 metals of up to 16 atoms, by the force theorem, a k-mesh 1.5 times as fine, with the couplings faded out by 36 Å, changed the mean-field temperature by a median 1%. It changed those stiffnesses and magnon speeds that we would give as values by a median 3%, and one in ten by over 14%, and it reversed the order's stability against small turns in 9 of the metals.", "The remaining notes are on the crystal's structure and ground state.", "The magnetic order is undecided, since the lowest states are too close to rank with confidence."]}, "run_times": {"this_property": ["r²SCAN single point (12 atoms, 96 k-points, spin-polarised, light settings): 18 s on 4 vCPUs (Intel Xeon).", "r²SCAN single point with exchange couplings (12 atoms, 576 k-points, spin-polarised): 34 min on 16 vCPUs (Intel Xeon).", "UppASD, classical Heisenberg Monte Carlo temperature scan with the model's ground state (5 spins and 3,803 couplings per cell, supercells of some thousands of spins): 7.3 min on 4 vCPUs (AMD EPYC).", "Together these used 9.5 vCPU-hours."]}}